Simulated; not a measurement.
{"series": "C2H4* → CH2CH* + H* on Mo(110)", "what_changes": "the layer that covers the face", "about": "These values are gathered from the members' own records, and the series may have further members that aren't given here. A pair of members is compared in the methods that have both. The methods disagree on it if two put it in opposite orders, each by more than any stated margin, and it's otherwise too close to tell if one is within that margin. Signs are counted likewise. A percentage is null where the mean size is within the margin. Agreement between methods doesn't show that they're right.", "quantities": [{"quantity": "the top above the free molecule, in eV", "methods_and_checks": ["Plane-wave PAW DFT. rev-vdW-DF2 made the structures and vibrations, from starts that learned potentials proposed, and r²SCAN+rVV10, optB88-vdW and RPBE are single points on those structures. optB88-vdW is close kin to rev-vdW-DF2, so their agreement shows little. RPBE has no dispersion, so it binds large fragments too weakly, to the slab and to each other. A star marks what is adsorbed. Energies are electronic, with no zero-point energy unless they say so. PET-MAD ran with D3 dispersion. A covered cell keeps its whole layer, and no barrier to getting through that is counted. Against 15 barriers of small molecules on Ru, Rh, Ir and NiAl, derived from measurements (three are those of functionals that match molecular beams, one of them RPBE), the mean absolute error was 0.41 eV (46% of the mean size) in rev-vdW-DF2, 0.50 (55%) in r²SCAN+rVV10, 0.35 (39%) in optB88-vdW and 0.16 (18%) in RPBE. On average rev-vdW-DF2 put the 7 from the gas 0.56 eV (77%) too low, the 5 splittings on the surface 0.29 eV (31%) too low and the 3 recombinations 0.28 eV (22%) too high. In rev-vdW-DF2, 29 differences between them of over 0.2 eV (0.87 on average) were 58% off, and 86% had the right sign. So rev-vdW-DF2 missed our pass mark (0.2 eV and 25%, with differences under 50% off and 85% right in sign). RPBE met it. Trends between faces are barely tested. No measured case had a halogen, a precursor or a large ligand, or was on Mo or a silicide. That check is of clean faces. Among spectators only two values were checked, water's binding among O on Ru and CO's barrier to burning among O on Rh (with 0.44 of a layer, against the measured 0.5), and the mean absolute error was 0.18 eV (20% of the mean size) in rev-vdW-DF2, 0.33 (37%) in r²SCAN+rVV10, 0.18 (21%) in optB88-vdW and 0.27 (30%) in RPBE. These are too few for a pass."], "members": [{"member": "none", "rev-vdW-DF2": -1.36, "r²SCAN+rVV10": -1.57, "optB88-vdW": -1.19, "RPBE": -0.47}, {"member": "O*, 9 in the cell, or 8.0 a nm²", "note": "Its own record lists doubts. ", "rev-vdW-DF2": -0.55, "r²SCAN+rVV10": -0.71, "optB88-vdW": -0.34, "RPBE": 0.47}], "agreement": {"margin": 0.05, "all methods but RPBE": {"on_each_member's_sign": {"agree": 2, "disagree": 0}, "on_each_pair's_order": {"agree": 1, "disagree": 0}}, "all methods": {"on_each_member's_sign": {"agree": 1, "disagree": 1}, "on_each_pair's_order": {"agree": 1, "disagree": 0}}, "r²SCAN+rVV10 against rev-vdW-DF2": {"on_each_member's_sign": {"agree": 2, "disagree": 0}, "on_each_pair's_order": {"agree": 1, "disagree": 0}, "mean_difference": -0.185, "mean_absolute_difference_as_percent_of_the_mean_size": 19.4, "mean_absolute_difference_in_changes_between_members_as_percent_of_their_mean_size": 6.2}, "optB88-vdW against rev-vdW-DF2": {"on_each_member's_sign": {"agree": 2, "disagree": 0}, "on_each_pair's_order": {"agree": 1, "disagree": 0}, "mean_difference": 0.19, "mean_absolute_difference_as_percent_of_the_mean_size": 19.9, "mean_absolute_difference_in_changes_between_members_as_percent_of_their_mean_size": 4.9}, "RPBE against rev-vdW-DF2": {"on_each_member's_sign": {"agree": 1, "disagree": 1}, "on_each_pair's_order": {"agree": 1, "disagree": 0}, "mean_difference": 0.955, "mean_absolute_difference_as_percent_of_the_mean_size": 100.0, "mean_absolute_difference_in_changes_between_members_as_percent_of_their_mean_size": 16.0}}}]}